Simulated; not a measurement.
{"formula": "Yb2Ag7", "space_group": "Cmcm", "property": "Bader charges", "method": {"name": "r²SCAN, with Bader's analysis of the density", "program": "our DFT code", "known_error": "In our tests on over 100 crystals, our DFT code's and VASP's mean charges of an element differed by 0.01 e in the median, and by about 0.3 e at most, in perchlorates, where our DFT code's match a calculation with all the electrons."}, "notes": ["Sites are numbered by element in the order of the structure's list, and are given only where an element's atoms differ by 0.05 e or more.", "A Bader charge is not an oxidation state: in a salt it's usually smaller, and in an alloy it also counts how the atoms share the space.", "Our own script averages the atoms' charges, and gives any maximum of the density on a bond between two like atoms of a non-metal or metalloid to those atoms.", "Electrons between the atoms, as in an electride, count as an atom's unless the density has a maximum there.", "The values leave out spin–orbit coupling.", "The remaining notes are on the crystal's structure and ground state.", "r²SCAN binds trivalent Yb too weakly, by about 0.6 eV for each Yb atom beyond its usual error, and divalent YbCl₂ by 0.4, in our tests against measurement. It also puts Yb's filled 4f levels too high, which narrows the gap of a compound of divalent Yb or closes it."], "caution": "The crystal's structure or ground state is in some doubt; see the notes after the results.", "structure": {"cell": {"a": 9.411, "b": 5.491, "c": 14.012}, "sites": [["Yb", "8f", 0, 0.1803, 0.1155], ["Ag", "4c", 0, 0.6754, 0.25], ["Ag", "8g", 0.2493, 0.9251, 0.25], ["Ag", "16h", 0.1624, 0.3246, 0.5753]], "relaxed_in": "r²SCAN", "starting_structure": "a calculated one from the Materials Project"}, "values": {"mean_charges_e": {"Yb": 1.38, "Ag": -0.39}, "charges_of_unlike_sites_e": {"Ag1": -0.34, "Ag2": -0.37, "Ag3": -0.42}, "mean_basin_volumes_Å3": {"Yb": 17.5, "Ag": 20.9}}, "ground_state": {"method": "r²SCAN", "program": "our DFT code", "energy_above_hull_meV_per_atom": 0, "magnetic_order": "none"}, "notes_on_the_results": {"notes": ["The remaining notes are on the crystal's structure and ground state.", "Spin–orbit coupling takes the ground state's density of states at the Fermi level from 0.57 to 1.65 per eV per atom. So large a change may come from a sharp peak, and is then unreliable."]}, "run_times": {"this_property": ["Our DFT code, r²SCAN single point with Bader charges (18 atoms, 240 k-points): 37 s on 16 vCPUs (AMD EPYC)."]}}